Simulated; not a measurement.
{"what": "Modifying a surface, as before an etch: S replaced by O, on a monolayer of WS₂", "coverage": "1 exchange in the cell, which is 0.7 per nm², or 1/16 for each (1×1) cell of the unreconstructed face", "series": "The coverage changes, through 1, 4, 8, 12 and 16 in the cell.", "method": "Plane-wave PAW DFT in our DFT code, with a smooth cutoff centred on 570 eV, a Γ-centred 3×3 mesh, a dipole correction, and Gaussian smearing of 0.02 eV, extrapolated to zero. Slabs and gases were relaxed in r²SCAN+rVV10. RPBE, rev-vdW-DF2 and HSE06 are single points on the r²SCAN+rVV10 structures and lattice, and of those only rev-vdW-DF2 has dispersion. The cell keeps the untreated lattice, so a modified layer can be strained. Energies have no zero-point, thermal or spin–orbit terms, and none is a barrier. Each slab's energy had a search for lower electronic states, spin-polarised ones included (a lighter one in HSE06). Each gas is the lowest of a few shapes, in each functional's own lowest spin, which needn't be the measured ground state.", "starting_surface": "W₁₆S₃₂, over 139.3 Å². The sheet has the bulk crystal's lattice, and its lowest plane of atoms is held.", "search": "Basin hopping with short anneals, on the learned potential PET-MAD-S (1.6), which has no spin, tried 4,542 structures, with the added atoms on the surface, in its bonds and beneath it. The lowest structures on like materials were also tried here, first on a learned potential. The surface's own atoms could move, but none was added or lost beyond the exchange, which fixes only the net composition. A structure didn't count if a molecule had come off, if two like added atoms had bonded, if one lay among the held atoms, or if it stood over 6 Å above the starting top. DFT calculated 1 of them and relaxed 1, with PET-MAD-S choosing the optimiser's steps. The lowest in this cell needn't be the real surface's form, nor one that it can reach.", "known_errors": "This surface's values haven't been checked against measurements. On elemental metals, r²SCAN+rVV10 overbound 14 measured adatoms by a mean 12% of their bonds (0.41 eV), and RPBE erred by 5%. Against nine measured enthalpies of reactions among main-group gases, the bare electronic energies were off by a mean 2% (0.16 eV) in r²SCAN+rVV10, 8% in RPBE, 5% in rev-vdW-DF2 and 2% in HSE06. Against four of tungsten's fluorides, which also lack spin–orbit coupling, r²SCAN+rVV10 overbound by a mean 7% (0.9 eV). Removal energies haven't been checked against measurements, and aren't etch rates. They can jump by several eV between coverages, with how well the hole heals. Of about 1,600 whose remaining atoms another calculation also reached, a fifth were over 10% lower with the rest in its lowest known form. RPBE's removal energies can be far below the others'. In one test each on Si, TiN and HfO₂, relaxing the slabs in RPBE at its own volume raised them by 1, 5 and 19% (up to 0.65 eV), which closed under a fifth of that difference. A second search, twice as hard and from another seed, ended over 0.05 eV a cell above or below the first in 3 of 78 plain overlayers, and in 33 of 76 rebuilt layers. Those 33 differed by a median 3% of the mean reaction energy (0.04 eV), and four by over 10%. On the same structures and one k-point, VASP differed from our DFT code by a mean 0.7% in both 173 reaction energies (0.01 eV) and 100 removal energies (0.03 eV).", "lowest_structure_in_r²SCAN+rVV10": "The added atoms lie on the surface, and break none of its back bonds.", "reaction_energies_eV (negative is downhill)": [{"reaction": "S(surface) + H₂O(g) → O(surface) + H₂S(g)", "mean_from_the_starting_surface": {"r²SCAN+rVV10": 0.96, "RPBE": 0.75, "rev-vdW-DF2": 0.95, "HSE06": 1.2}, "methods_on_its_sign": "they agree"}, {"reaction": "S(surface) + 1/2 O₂(g) → O(surface) + 1/2 S₂(g)", "mean_from_the_starting_surface": {"r²SCAN+rVV10": -0.71, "RPBE": -0.84, "rev-vdW-DF2": -0.7, "HSE06": -0.48}, "methods_on_its_sign": "they agree"}], "taking_off_an_atom": {"about": "The energy to take one atom of the surface into the gas, alone or with ligands from within 5 Å. PET-MAD-S ranked up to 12 unlike atoms that have enough within that reach, mostly with only their own and the nearest others, and DFT relaxed what the easiest of those left behind. That had no further search, so each value is an upper bound on its reaction's energy in this cell. A lone atom was taken from a modified site. Bonds and moves are net changes, since a like atom can drop into the hole. Only these products were tried.", "from_the_starting_surface": [{"leaves_as": "S(g)", "its_unpaired_electrons_in_r²SCAN+rVV10": 2, "energy_eV": {"r²SCAN+rVV10": 6.28, "RPBE": 5.3, "rev-vdW-DF2": 6.19, "HSE06": 6.06}, "methods_on_the_sign": "they agree", "bonds_cut": {"W–S": 3}, "atoms_tried": 1, "largest_move_of_the_rest_Å": 0.06}]}, "the_modified_layer": {"about": "All in r²SCAN+rVV10, as means over each group. For the surface's own atoms, two numbers are the values before and after the modification. Bonds are judged by distance. A back bond joins two of the starting surface's atoms, other than H and terminal groups, and counts as broken once it's 25% longer or another atom has gone into it. ICOHP (more negative for a stronger covalent bond, and not a bond energy) and the bond order ICOBI come from our DFT code's own, still provisional projection, and compare only between bonds of the same elements. Bader's charges are left out where their basins are in doubt. Löwdin's depend on the projection, and show only trends.", "added_atoms": [{"atoms": "1 O, bonded to 3 W", "height_over_those_Å": 1.1, "Bader_charge_e": -1.11, "Löwdin_charge_e": -0.63, "O–W": {"length_Å": 2.087, "ICOHP_eV": -4.07, "ICOBI": 0.55}}], "lowest_and_highest_added_atom_over_the_starting_top_Å": [-0.48, -0.48], "mean_distance_to_the_nearest_like_added_atom_Å": {"O": 12.68}, "the_surface's_atoms": [{"atoms": "3 W, bonded to 1 O of the added atoms", "rise_Å": -0.01, "Bader_charge_e": [1.46, 1.6], "change_of_Löwdin_charge_e": 0.16, "back_bonds_an_atom": {"before": 6.0, "kept": 5.0, "lost_in_the_exchange": 1.0}, "kept_back_bonds": {"to": "S", "length_Å": [2.407, 2.405], "ICOHP_eV": [-3.75, -3.79], "ICOBI": [0.653, 0.664]}}], "broken_back_bonds_in_the_cell": 0}, "levels_eV": {"about": "The edges are the highest filled and lowest empty levels on the mesh, from the vacuum over the top face.", "edges": {"r²SCAN+rVV10": {"before": {"whole_slab": [-5.95, -3.98]}, "after": {"whole_slab": [-5.94, -4.08]}}, "HSE06": {"before": {"whole_slab": [-6.12, -3.79]}, "after": {"whole_slab": [-6.16, -3.89]}}}, "rise_of_the_vacuum_level_over_the_held_atoms'_potential": {"r²SCAN+rVV10": 0.06, "RPBE": 0.06, "rev-vdW-DF2": 0.06, "HSE06": 0.07}}, "other_structures": {"others_that_r²SCAN+rVV10_relaxed_to_within_0.01_to_0.2_eV_a_cell": 0}, "structure": {"about": "Relaxed in r²SCAN+rVV10, in Cartesian Å, and without its 0 deepest atoms.", "cell": [[12.682, 0.0, 0.0], [-6.341, 10.983, 0.0], [0.0, 0.0, 23.0]], "added": ["O 1.59 0.92 4.66"], "others": ["S 7.93 0.92 5.14", "S 4.76 6.41 5.14", "S -1.58 6.41 5.14", "S 7.93 6.41 5.14", "S 9.52 3.66 5.14", "S 6.34 3.66 5.14", "S 6.36 9.19 5.13", "S -3.19 9.19 5.13", "S 11.14 0.92 5.13", "S 0.02 3.63 5.13", "S 4.72 0.92 5.13", "S 3.15 3.63 5.13", "S 3.18 9.16 5.13", "S 1.59 6.40 5.13", "S 0.00 9.16 5.13", "W 6.35 7.33 3.58", "W 9.52 1.83 3.58", "W -3.17 7.33 3.58", "W 6.34 1.83 3.57", "W -1.58 4.57 3.57", "W 4.75 4.57 3.57", "W 3.17 7.32 3.57", "W 1.59 10.07 3.57", "W 7.93 4.58 3.57", "W 0.00 7.32 3.57", "W 4.76 10.07 3.57", "W -1.59 10.07 3.57", "W 1.59 4.57 3.57", "W -4.75 10.12 3.56", "W 0.05 1.80 3.56", "W 3.12 1.80 3.56", "S 7.93 0.92 2.01", "S 7.93 6.41 2.01", "S 9.51 3.66 2.01", "S 6.34 3.66 2.01", "S 4.76 6.41 2.01", "S -1.58 6.41 2.01", "S 3.17 9.15 2.01", "S 0.00 9.15 2.01", "S 1.59 6.41 2.01", "S -3.17 9.15 2.01", "S 11.10 0.92 2.01", "S 6.34 9.15 2.01", "S 0.00 3.66 2.01", "S 3.17 3.66 2.01", "S 4.76 0.92 2.01", "S 1.59 0.92 2.00"]}, "run_times": ["r²SCAN+rVV10 relaxation of the starting surface in our DFT code, with other functionals' single points (48 atoms): 1,010 s on 16 vCPUs (AMD EPYC 9755).", "r²SCAN+rVV10 relaxations of a gas in our DFT code, with other functionals' single points, 5 runs (1 to 3 atoms): 143 to 800 s each on 8 vCPUs (AMD EPYC).", "r²SCAN+rVV10 relaxations with the treatment undone, in our DFT code (48 atoms): 180 s on 16 vCPUs (AMD EPYC 9755).", "r²SCAN+rVV10 relaxations of the surfaces that products leave behind, in our DFT code, with other functionals' single points (47 atoms): 1,300 s on 16 vCPUs (Intel Xeon 6975P-C).", "HSE06 single points in our DFT code, from r²SCAN+rVV10's states, 2 runs (47 to 48 atoms): 35 to 56 s each on one H100.", "basin hopping on the learned potential PET-MAD-S (1.6), 2 runs (48 atoms): 1,758 to 2,234 s each on 16 vCPUs (AMD EPYC 9755).", "r²SCAN+rVV10 relaxations of a coverage's candidates in our DFT code, with other functionals' single points (48 atoms): 1,037 s on 16 vCPUs (AMD EPYC 9755).", "relaxations with a learned potential, and not DFT (48 atoms): 1 s on one shared H100.", "a look for atoms to remove, on the learned potential PET-MAD-S (1.6): 1 s on 16 vCPUs (AMD EPYC 9755)."]}